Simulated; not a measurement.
{"formula": "C10H6Cl6CuN2", "space_group": "C2/c", "property": "band gap", "method": {"name": "HSE06, without phonons or spin–orbit coupling", "program": "dft", "known_error": "In our tests on 44 magnetic insulators of 3d metals, HSE06 missed the measured gap, mostly an edge of absorption, by 0.7 eV on average, and was usually too wide."}, "notes": ["Whether the gap is direct is judged in the zone of the magnetic cell, which is twice as large as the crystal's primitive cell and folds its bands.", "Excitations within a partly filled d shell can absorb light far below this gap.", "The remaining notes are on the crystal's structure and ground state.", "r²SCAN binds monovalent Cu in halides too weakly against divalent Cu and the metal, by 0.3 to 0.5 eV for each Cu atom in our tests against measurement. So it makes the real CuCl, CuBr and CuI unstable, and halides with less Cu too stable.", "r²SCAN+rVV10 can choose the wrong magnetic order, or give one to a crystal that really has none."], "values": {"band_gap_eV": 3.21, "gap_type": "indirect, but nearly direct", "least_direct_gap_eV": 3.23, "sizes_of_the_largest_moments_within_atomic_spheres_μB": {"Cu": 0.67}}, "structure": {"cell": {"a": 7.9, "b": 12.452, "c": 14.493, "beta": 92.27}, "sites": [["Cu", "4e", 0, 0.2015, 0.25], ["C", "8f", 0.0008, 0.2504, 0.5755], ["C", "8f", 0.0562, 0.3144, 0.0774], ["C", "8f", 0.0662, 0.3289, 0.9829], ["C", "8f", 0.0778, 0.162, 0.5367], ["C", "8f", 0.0855, 0.1536, 0.4418], ["N", "8f", 0.0173, 0.2289, 0.3856], ["H", "8f", 0.0067, 0.2588, 0.8505], ["H", "8f", 0.1269, 0.3993, 0.9555], ["H", "8f", 0.1465, 0.0868, 0.4088], ["Cl", "8f", 0.1389, 0.4096, 0.1522], ["Cl", "8f", 0.1621, 0.0619, 0.6068], ["Cl", "8f", 0.235, 0.3591, 0.7572]], "relaxed_in": "r²SCAN+rVV10", "starting_structure": "a measured one from the Crystallography Open Database"}, "ground_state": {"method": "r²SCAN+rVV10", "program": "dft", "energy_above_hull_meV_per_atom": 234, "band_gap_eV": 1.39, "magnetic_order": "antiferromagnetic"}, "notes_on_the_results": {"notes": ["The remaining notes are on the crystal's structure and ground state.", "Its volume ends 5% smaller than in the measured structure from which it began. The calculation leaves out thermal and zero-point expansion."]}, "run_times": {"this_property": ["HSE06 single point with band energies (100 atoms, 4 k-points, bands at 2 k-points, spin-polarised): 61 s on 32 vCPUs (AMD EPYC)."]}}